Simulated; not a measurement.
{"formula": "AgGaTe2", "space_group": "I-42d", "property": "Raman spectrum", "method": {"name": "harmonic modes at Γ, from force constants by displacements in r²SCAN+rVV10, and Born charges and Raman tensors by perturbation theory in r²SCAN, with Placzek's formula for a powder's areas at 532 nm and 300 K, off resonance", "program": "The DFT code, with our own scripts for the modes, their symmetries and their areas", "known_error": "In our tests on 40 insulators, half of 110 measured Raman lines were met within 1.4%, and nine in ten within 7%."}, "notes": ["Strongest means of largest area. Widths aren't calculated, and a narrow line may stand taller.", "Stability away from Γ wasn't calculated.", "The values leave out spin–orbit coupling.", "The remaining notes are on the crystal's structure and ground state.", "r²SCAN+rVV10 puts Cu's and Ag's filled d levels too high, so such a compound's gap is typically 0.6 to 1.1 eV too narrow, and can close.", "With spin–orbit coupling a gap in r²SCAN+rVV10 is usually too narrow, so it needn't be nearer the real one than the gap without."], "caution": "Some of these results are doubtful; see the notes after them.", "values": {"lines_allowed_by_symmetry": 13, "strongest_line_cm-1": null, "strongest_line_percent_of_area": null, "strongest_line_efficiency_1e-9_per_cm_per_sr": null, "total_efficiency_1e-9_per_cm_per_sr": null, "lines": [{"frequency_cm-1": 28, "symmetry": "E", "area_percent_of_strongest": null, "kinetic_energy_and_motion": "Ag 53%, Te 42%"}, {"frequency_cm-1": 52, "symmetry": "B2", "area_percent_of_strongest": null, "kinetic_energy_and_motion": "Ag 41%, Te 35%, Ga 24%"}, {"frequency_cm-1": 66, "symmetry": "E", "area_percent_of_strongest": null, "kinetic_energy_and_motion": "Te 50%, Ga 31%, Ag 19%"}, {"frequency_cm-1": 116, "symmetry": "E", "area_percent_of_strongest": null, "kinetic_energy_and_motion": "Ag 61%, Te 26%; stretches Ag–Te"}, {"frequency_cm-1": 130, "symmetry": "A1", "area_percent_of_strongest": null, "kinetic_energy_and_motion": "Te 100%"}, {"frequency_cm-1": 135, "symmetry": "B2", "area_percent_of_strongest": null, "kinetic_energy_and_motion": "Te 62%, Ag 34%; stretches Ag–Te"}, {"frequency_cm-1": 139, "symmetry": "E", "area_percent_of_strongest": null, "kinetic_energy_and_motion": "Te 58%, Ag 41%; stretches Ag–Te"}, {"frequency_cm-1": 198, "symmetry": "E", "area_percent_of_strongest": null, "kinetic_energy_and_motion": "Ga 60%, Te 40%; stretches Ga–Te"}, {"frequency_cm-1": 198, "symmetry": "B2", "area_percent_of_strongest": null, "kinetic_energy_and_motion": "Ga 56%, Te 44%; stretches Ga–Te"}, {"frequency_cm-1": 205, "symmetry": "E", "area_percent_of_strongest": null, "kinetic_energy_and_motion": "Ga 75%, Te 24%; stretches Ga–Te"}], "other_lines_cm-1": [57, 131, 204], "optical_modes_by_where_symmetry_allows_them": {"Raman": "A1 + 3B1", "Raman and infrared": "3B2 + 6E", "neither Raman nor infrared": "2A2"}, "mean_electronic_permittivity": null}, "structure": {"cell": {"a": 6.327, "c": 12.05}, "sites": [["Ag", "4a", 0, 0, 0], ["Ga", "4b", 0, 0, 0.5], ["Te", "8d", 0.2684, 0.25, 0.125]], "relaxed_in": "r²SCAN+rVV10", "starting_structure": "a measured one from the Crystallography Open Database"}, "ground_state": {"method": "r²SCAN+rVV10", "program": "dft", "energy_above_hull_meV_per_atom": 0, "magnetic_order": "none"}, "notes_on_the_results": {"notes": ["Of the 13 lines, 10 are described in full.", "The program's own bound on the numerical error of the Raman tensors, in r²SCAN, stayed over a quarter of their largest entry on the meshes that were tried. That happens where the bands are light and the gap is narrow, and here the gap on the k-mesh is about 0.8 eV.", "The response to a field didn't converge with the k-points.", "The DFT code puts the error of ε∞ at 0.69. So the lines' areas, the permittivity and any longitudinal frequency are unsettled, and nothing that rests on them counts as a value.", "Its lines under 50 cm⁻¹ aren't counted among the strongest, in the shares or in the efficiencies. They lie close to the laser's own line, and their areas go nearly as the inverse square of an unsure frequency. As calculated, and in percent of the strongest line above 50 cm⁻¹, the area is 7 at 28 cm⁻¹.", "By the unsettled areas, the line of largest area above 50 cm⁻¹, at 130 cm⁻¹ and of symmetry A1, has an efficiency of 14685 × 10⁻⁹ per cm and steradian, and 69% of the area of all the transverse lines above 50 cm⁻¹. Together, they have 21174 in the same unit.", "The Raman tensors hadn't settled with the k-points and the real-space grids. The DFT code bounds their error by 60% of the largest entry, and a strength goes as their square.", "With a least direct gap of only 0.78 eV in r²SCAN+rVV10, the Raman strengths are rough, and in our test a gap of 1.2 eV gave ZnO the wrong strongest line. They grow fast as a gap narrows, so any error in the gap shows in them, and a laser of 2.33 eV that is near the real gap, or above it, gives other strengths, by resonance.", "Polar modes are given at their transverse frequencies, with only the Raman area that is scattered near those. Their longitudinal and oblique waves scatter at other frequencies, up to 217 cm⁻¹, and are left out of the lines, the total and the shares.", "The remaining notes are on the crystal's structure and ground state.", "Learned potentials relaxed some other structures of this formula and put them higher, and DFT didn't calculate them, so one may still be lower."]}, "run_times": {"this_property": ["r²SCAN+rVV10 finite-difference Γ-point phonons with their ground state, 2 runs (8 atoms): 3.2 min (147 k-points) and 6.9 min (800 k-points) on 16 vCPUs (AMD EPYC).", "r²SCAN DFPT permittivity and Born charges with their ground state (8 atoms, 147 k-points, 320-point k-mesh for the field's response in a reduced basis): 4.3 min on 16 vCPUs (Intel Xeon).", "r²SCAN DFPT permittivity and Born charges with their ground state (8 atoms, 800 k-points, 1,920-point k-mesh for the field's response in a reduced basis): 15 min on 32 vCPUs (Intel Xeon).", "r²SCAN DFPT Raman tensors and χ⁽²⁾ with their ground state, 3 runs (8 atoms): from 15 min (4×4×4 k-mesh, 6×6×6 k-mesh for the field's response in a reduced basis) to 2.6 h (7×7×7 k-mesh, 1,200-point k-mesh for the field's response in a reduced basis) on 16 vCPUs (AMD EPYC), summing to 4.2 h.", "r²SCAN single point (8 atoms, 147 k-points): 21 s on 4 vCPUs (Intel Xeon).", "Together these used 80 vCPU-hours."]}}